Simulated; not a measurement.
{"formula": "Dy", "space_group": "P6_3/mmc", "property": "relaxed structure and ground state", "method": {"name": "HSEsol", "program": "our DFT code", "in_general": "The crystal is relaxed with density functional theory in our DFT code, a plane-wave PAW code, using HSEsol, a hybrid of PBEsol with a quarter of exact exchange at short range, with spin. DFT starts from a learned potential's guess (PET-MAD or PET-OMat) where that lies near the starting structure, and from the starting structure too where the guess goes far. A few collinear magnetic orders are tried wherever a moment survives, and the relaxation keeps the starting symmetry unless such an order lowers it. All this is at 0 K, for perfectly ordered crystals, without zero-point energy, spin–orbit coupling, a Hubbard U or long-range dispersion forces. Here r²SCAN relaxes each crystal first and searches its magnetic orders. HSEsol then relaxes it again on a coarser k-mesh, and its energy is corrected to the usual mesh by the change that r²SCAN shows between the two. In HSE06, where we tested it, that leaves an error of about 2 meV per atom in an insulator, and up to 20 in a metal. Where both functionals give a crystal no moments and a gap of over 0.15 eV, and r²SCAN shows that the coarser mesh displaces its structure, that is corrected in the same way.", "caveats": ["Holding 4f in the core can leave false steps in formation energy against La and Lu, which keep it in the valence. We haven't measured them in HSEsol. A frozen 4f shell overstates the lanthanides' contraction. In our r²SCAN tests against measured cells, insulators' volumes were typically 2% too large with Pr or Nd and 1 to 2% too small with Dy to Tm, against 0.5% too large with Y, La or Lu.", "HSEsol keeps HSE06's screening length, which HSE06's authors chose partly by its agreement with 13 solids' measured band gaps.", "Our PAW files hold the 4f electrons of Dy in the core, as those of a trivalent ion, so its 4f moments and levels are left out unless a method treats that shell by name."]}, "notes": ["Dy is calculated as trivalent, with its 4f electrons held in the core, so their moment and levels are left out. Its PAW file is pslibrary's, regenerated by Quantum ESPRESSO 7.5's atomic code with an added f projector that was set by agreement with VASP.", "Holding 4f in the core can leave false steps in formation energy against La and Lu, which keep it in the valence. We haven't measured them in HSEsol. A frozen 4f shell overstates the lanthanides' contraction. In our r²SCAN tests against measured cells, insulators' volumes were typically 2% too large with Pr or Nd and 1 to 2% too small with Dy to Tm, against 0.5% too large with Y, La or Lu.", "HSEsol began from r²SCAN's result, and ran on a coarser k-mesh. Its energy is corrected to the usual mesh by the change that r²SCAN shows between the two, which in a metal leaves it uncertain by 5 to 20 meV per atom."], "caution": "Some of these results are doubtful; see the notes after them.", "structure": {"cell": {"a": 3.574, "c": 5.701}, "sites": [["Dy", "2c", "1/3", "2/3", 0.25]], "relaxed_in": "HSEsol", "starting_structure": "a measured one from the Crystallography Open Database", "before_relaxation": {"space_group": "P6_3/mmc", "cell": {"a": 3.59, "c": 5.647}, "sites": [["Dy", "2c", "1/3", "2/3", 0.25]]}}, "values": {"volume_Å3_per_atom": 31.54, "density_g_per_cm3": 8.56, "formation_energy_eV_per_atom": 0.0, "band_gap_eV": 0.0, "magnetic_order_without_4f_moments": "ferromagnetic", "net_spin_moment_without_4f_moments_μB_per_formula_unit": 0.63, "largest_atomic_spin_moment_without_4f_moments_μB": 0.36}, "measured": ["Measured at an unlisted temperature: a = 3.590 Å and c = 5.647 Å (Spedding et al., Acta Crystallographica, 1956; COD 9010993). The relaxed volume is 0.1% larger."], "notes_on_the_results": {"notes": ["Relaxed Dy: space group P6_3/mmc, 2 atoms in the primitive cell, 31.54 Å³ per atom, 8.56 g/cm³", "Neighbours: Dy has 12 Dy (6 at 3.52 and 6 at 3.57 Å) [anticuboctahedron].", "Formation energy: 0.000 eV per atom, from hcp Dy (space group P6_3/mmc, with weak ferromagnetic 5d moments in HSEsol).", "Magnetism: undecided, since its best parallel and opposed orders are too close to rank. The results here are for the one that is ferromagnetic, with a net moment of 0.63 μB per formula unit (μ₀M = 0.234 T). The moments within atomic spheres, whose radii are about 0.4 of each atom's shortest bond and so grow with it, are Dy 0.36 μB. Dy's 4f moment is left out, since its 4f electrons are held in the core. r²SCAN searched the magnetic orders from seven collinear starts, and its best with opposed spins was then relaxed in HSEsol too. In HSEsol that lies 8.2 meV per Dy above parallel spins, give or take 20 on these k-meshes, which is too little to rank them. In r²SCAN itself, the best order with opposed spins lies 1.2 meV per Dy above parallel spins.", "The d or f electrons can settle in several states. Started with a U on them, they end 28 meV per atom lower than from the usual start, which can lose such weak moments, before HSEsol moves any atom, and that state is given. The U itself isn't in the result. In a magnetic alloy or element, HSEsol has several states of the d orbitals, and one of lower symmetry may lie below this one. In our tests in HSE06 one did in four of eight such metals, by 0.04 to 0.21 eV per atom. Opposed spins can themselves lower the symmetry and reach such a state, so the difference between the two orders may be off by as much.", "r²SCAN had relaxed the crystal to 32.26 Å³ per atom.", "Band gap (HSEsol): none, so it is a metal."], "on_the_method": {"caveats": ["The U itself isn't in the result. In a magnetic alloy or element, HSEsol has several states of the d orbitals, and one of lower symmetry may lie below this one. In our tests in HSE06 one did in four of eight such metals, by 0.04 to 0.21 eV per atom. Opposed spins can themselves lower the symmetry and reach such a state, so the difference between the two orders may be off by as much."]}}, "run_times": {"this_calculation": ["Our DFT code, r²SCAN single point (2 atoms, 196 k-points, spin-polarised): 14 s on 4 vCPUs (AMD EPYC).", "Our DFT code, r²SCAN single point, 19 runs: from 1 s (2 atoms, 1,152 k-points, light settings) to 3.9 min (4 atoms, 576 k-points, spin-polarised, light settings) on 16 vCPUs (Intel Xeon), summing to 14 min.", "Our DFT code, r²SCAN relaxation, 7 runs (spin-polarised): from 27 s (2 atoms, 4,332 k-points, 3 steps) to 77 s (4 atoms, 2,166 k-points, 6 steps) on 16 vCPUs (Intel Xeon), summing to 5.5 min.", "Our DFT code, HSEsol single point, 5 runs (spin-polarised): from 3.4 min (2 atoms, 968 k-points) to 14 min (4 atoms, 484 k-points) on 16 vCPUs (Intel Xeon), summing to 42 min.", "Our DFT code, HSEsol relaxation, 2 runs (spin-polarised): 5.1 min (2 atoms, 968 k-points, 3 steps) and 36 min (4 atoms, 484 k-points, 4 steps) on 16 vCPUs (Intel Xeon).", "Together these used 27 vCPU-hours."]}}